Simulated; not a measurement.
{"formula": "CaB2S3O13", "space_group": "P2_1/m", "property": "band gap", "method": {"name": "HSE06, without phonons or spin–orbit coupling, but for the values that name the coupling", "program": "dft"}, "notes": ["Coordinates of k are in the reciprocal axes of the conventional cell."], "values": {"band_gap_eV": 8.58, "gap_type": "indirect", "valence_top_at": "zone-boundary point k = (0.5, 0, −0.5)", "conduction_bottom_at": "Γ", "least_direct_gap_eV": 8.62, "least_direct_gap_at": "Γ", "band_gap_with_spin_orbit_eV": 8.58}, "structure": {"cell": {"a": 4.422, "b": 11.811, "c": 8.576, "beta": 106.45}, "sites": [["Ca", "2e", 0.2092, 0.25, 0.0853], ["B", "4f", 0.1314, 0.1449, 0.6682], ["S", "2e", 0.7895, 0.25, 0.399], ["S", "4f", 0.2931, 0.556, 0.1908], ["O", "2e", 0.1374, 0.25, 0.7479], ["O", "2e", 0.46, 0.25, 0.3888], ["O", "2e", 0.8328, 0.25, 0.2377], ["O", "4f", -0.0042, 0.0526, 0.7457], ["O", "4f", 0.0461, 0.6475, 0.5075], ["O", "4f", 0.2428, 0.6335, 0.0559], ["O", "4f", 0.3585, 0.0587, 0.1558], ["O", "4f", 0.4485, 0.1011, 0.6648]], "relaxed_in": "r²SCAN", "starting_structure": "a guess, made by putting other elements into another crystal's structure, and relaxing or resizing it with learned potentials"}, "ground_state": {"method": "r²SCAN", "program": "dft", "energy_above_hull_meV_per_atom": 0, "band_gap_eV": 7.3, "magnetic_order": "none"}, "notes_on_the_results": {"notes": ["Spin–orbit coupling doesn't change the gap in r²SCAN on this structure, and so is taken not to change HSE06's."], "on_the_method": {"known_error": "In our tests on 19 crystals other than halides to which it gave over 6 eV, HSE06 missed the measured gap, mostly an edge of absorption, by 0.65 eV on average, and was usually too narrow."}}, "run_times": {"this_property": ["HSE06 single point with band energies (38 atoms, 20 k-points, bands at 6 k-points): 57 s on 16 vCPUs (AMD EPYC).", "r²SCAN+SOC single point with band energies (38 atoms, 20 k-points, with a search for the band edges over many further k-points): 42 s on 16 vCPUs (AMD EPYC).", "Together these used 26 vCPU-minutes.", "Of these, the runs added for a study of the band edges with spin–orbit coupling (methods run: r²SCAN+SOC) used 11 vCPU-minutes.", "A calculation may also rest on runs that weren't added for it."]}}